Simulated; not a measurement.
{"formula": "Li3Fe2O6", "space_group": "C2/m", "property": "altermagnetism and spin splitting", "method": {"name": "r²SCAN+U (U = 2.5 eV on Fe)", "program": "dft", "known_error": "Its classing of a given order agreed with a second analysis for all 137 antiferromagnets in our tests, so it is as sure as the calculated order and structure."}, "notes": ["In the calculated order, spins are opposed in all of the Fe–Fe pairs at 2.84 Å and in none at 2.91 Å. The real crystal's pattern can be another.", "The remaining notes are on the crystal's structure and ground state.", "r²SCAN+U can choose the wrong magnetic order, or give one to a crystal that really has none."], "caution": "The crystal's structure or ground state is in some doubt; see the notes after the results.", "values": {"is_altermagnet": false, "largest_spin_moment_within_a_sphere_μB": 3.06}, "structure": {"cell": {"a": 4.947, "b": 8.61, "c": 4.951, "beta": 108.85}, "sites": [["Li", "2a", 0, 0, 0], ["Li", "4g", 0, 0.3516, 0], ["Fe", "4h", 0, 0.1692, 0.5], ["O", "4i", 0.2059, 0, 0.731], ["O", "8j", 0.224, 0.1887, 0.2683]], "relaxed_in": "r²SCAN+U (U = 2.5 eV on Fe)", "starting_structure": "a calculated one from the Alexandria database"}, "ground_state": {"method": "r²SCAN+U", "program": "dft", "energy_above_hull_meV_per_atom": 90, "magnetic_order": "antiferromagnetic"}, "notes_on_the_results": {"notes": ["It isn't an altermagnet, since a translation takes one spin's atoms to the other's, which makes the two spins' bands the same at every k-point. None of the orders that were searched is one.", "The remaining notes are on the crystal's structure and ground state.", "Another structure of this formula, one from the Materials Project in space group P1, lies 5 meV per atom below the crystal.", "Against the structure on which the magnetic orders were first compared, the lowest one's relaxation strains the crystal by up to 1.4%.", "The crystal comes out as a metal with its U, which suits insulators: a U favours moments, and an order of charges or orbitals that would open a gap can be missed."]}}